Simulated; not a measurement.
{"formula": "KTl2In3F12", "space_group": "R-3m", "property": "effective masses", "method": {"name": "r²SCAN without spin–orbit coupling or phonons, as the bare bands' conductivity masses, averaged over each edge's carriers at 300 K", "program": "The DFT code and BoltzTraP2 26.3.1", "known_error": "We have no test on bands as narrow as its holes', whose masses depend strongly on the functional, and whose real carriers often hop as small polarons, while in our tests the electrons' masses of 12 semiconductors were 8% off HSE06's."}, "notes": ["A carrier's mass is the harmonic mean over directions.", "The distance to the next band is the least at one k-point, among the states within 0.1 eV of the edge.", "Spin–orbit coupling on its heavy atoms can change the masses markedly.", "Coordinates of k are in the reciprocal axes of the conventional cell.", "The remaining notes are on the crystal's structure and ground state.", "Without spin–orbit coupling, the gap in r²SCAN of a halide of Tl or Pb is typically about 10% too narrow."], "structure": {"cell": {"a": 7.956, "c": 17.732}, "sites": [["K", "3a", 0, 0, 0], ["Tl", "6c", 0, 0, 0.3731], ["In", "9d", 0.5, 0, 0.5], ["F", "18h", 0.1234, 0.8766, 0.1437], ["F", "18h", 0.1384, 0.8616, 0.7213]], "relaxed_in": "r²SCAN", "starting_structure": "a calculated one from the Alexandria database"}, "values": {"electron_mass_mₑ": 0.71, "electron_masses_by_direction_mₑ": {"in the ab plane": 0.76, "along c": 0.63}, "electron_density_of_states_mass_mₑ": 0.69, "effective_density_of_conduction_states_at_300_K_per_cm3": 1.4e+19, "conduction_bottom_at": "zone-boundary point k = (0, 0, 1.5)", "distance_to_the_next_conduction_band_eV": 1.69, "hole_mass_mₑ": 19, "hole_masses_by_direction_mₑ": {"in the ab plane": 15, "along c": 48}, "hole_density_of_states_mass_mₑ": 21, "effective_density_of_valence_states_at_300_K_per_cm3": 2.4e+21, "valence_top_at": "near k = (0.29, 0.3, 0.06)", "distance_to_the_next_valence_band_eV": 0.07}, "ground_state": {"method": "r²SCAN", "program": "dft", "energy_above_hull_meV_per_atom": 19, "magnetic_order": "none"}, "notes_on_the_results": {"notes": ["The valence band comes within 0.02 eV of its top at a point near k = (0.33, 0.33, 0.44) too."]}, "run_times": {"this_property": ["r²SCAN single point with band energies, 3 runs (18 atoms, 3×3×3 k-mesh): from 3 s (bands at 1 k-point) to 7 s (bands at 31 k-points) on 4 vCPUs (AMD EPYC), summing to 15 s.", "r²SCAN single point with band energies, 3 runs (18 atoms, 3×3×3 k-mesh): from 11 s (bands at 320 k-points) to 18 s (bands at 74 k-points) on 16 vCPUs, summing to 40 s.", "BoltzTraP2, band interpolation and Boltzmann transport (18 atoms, 3 bands, 80 irreducible k-points): 3 s on 4 vCPUs (AMD EPYC).", "Together these used 12 vCPU-minutes."]}}